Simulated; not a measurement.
{"formula": "Rb2YInI6", "space_group": "R3", "property": "electric field gradients and quadrupole couplings", "method": {"name": "r²SCAN+rVV10", "program": "dft", "known_error": "In our tests on 74 crystals, 83 quadrupole couplings of various elements lay typically 10% from the measured ones, and within 25% four times in five, though small ones can be far off."}, "notes": ["The gradients are for atoms at rest. Vzz is the tensor's principal value of largest size. A coupling is the size of eQVzz/h, for the isotope's tabulated quadrupole moment Q (Stone, IAEA, INDC(NDS)-0833, 2021). A site's number counts its element's sites in the structure's order.", "Spin–orbit coupling is left out, which can move the gradients at and beside In and I. In our tests it moved some heavy elements' by next to nothing, and Bi's in Bi₂Se₃ by over half.", "The remaining notes are on the crystal's structure and ground state.", "The gap of a halide in r²SCAN+rVV10 is typically 25 to 35% too narrow, by our tests."], "values": {"sites": {"Rb1": {"Vzz_1e21_V_per_m2": 2.29, "asymmetry": 0.0, "isotope": "87Rb", "quadrupole_coupling_size_MHz": 7.39, "highest_NQR_line_MHz": 3.7}, "Rb2": {"Vzz_1e21_V_per_m2": 2.11, "asymmetry": 0.0, "isotope": "87Rb", "quadrupole_coupling_size_MHz": 6.83, "highest_NQR_line_MHz": 3.41}, "Y": {"Vzz_1e21_V_per_m2": 0.65, "asymmetry": 0.0}, "In": {"Vzz_1e21_V_per_m2": 1.96, "asymmetry": 0.0, "isotope": "115In", "quadrupole_coupling_size_MHz": 36.5, "highest_NQR_line_MHz": 6.08}, "I1": {"Vzz_1e21_V_per_m2": 16.8, "asymmetry": 0.06, "Vzz_axis": "towards a neighbouring Y", "isotope": "127I", "quadrupole_coupling_size_MHz": 280, "highest_NQR_line_MHz": 83.9}, "I2": {"Vzz_1e21_V_per_m2": 16.8, "asymmetry": 0.04, "Vzz_axis": "at 14° to its shortest bond (to Y)", "isotope": "127I", "quadrupole_coupling_size_MHz": 279, "highest_NQR_line_MHz": 83.6}}}, "structure": {"cell": {"a": 8.899, "c": 20.082}, "sites": [["Rb", "3a", 0, 0, 0], ["Rb", "3a", 0, 0, 0.4837], ["Y", "3a", 0, 0, 0.7202], ["In", "3a", 0, 0, 0.2254], ["I", "9b", 0.0242, 0.4187, 0.4694], ["I", "9b", 0.084, 0.7132, 0.2984]], "relaxed_in": "r²SCAN+rVV10", "starting_structure": "a calculated one from the Alexandria database"}, "ground_state": {"method": "r²SCAN+rVV10", "program": "dft", "energy_above_hull_meV_per_atom": 44, "magnetic_order": "none"}, "notes_on_the_results": {"notes": ["By Löwdin's projections, I1's p orbital along the axis of Vzz holds 1.71 electrons, and the two across it 1.88 each on average; I2's p orbital along the axis of Vzz holds 1.70 electrons, and the two across it 1.88 each on average. These counts move charge from anions to cations, so they compare only between sites with like neighbours, and to about 0.03 electron. In our tests an imbalance of under 0.2 electron followed the gradient poorly."]}, "run_times": {"this_property": ["r²SCAN+rVV10 single point with electric field gradients (10 atoms, 98 k-points): 53 s on 4 vCPUs (Intel Xeon).", "r²SCAN+rVV10 single point (10 atoms, 98 k-points): 73 s on 4 vCPUs (Intel Xeon).", "Together these used 8.4 vCPU-minutes."]}}